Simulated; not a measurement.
{"formula": "K3AsS4", "space_group": "Pnma", "property": "surface energy and band edges", "of": {"face": "(0 1 0)", "termination": "K, with S at 0.38 Å beneath it as cut"}, "method": {"name": "r²SCAN+rVV10 on a slab, with HSE06 for the band edges that are marked so", "program": "dft", "known_error": "In our tests on ten faces, ionisation energies were on average 0.4 eV off in HSE06 and 0.8 in r²SCAN, and up to 1.1 and 1.7 too low (MgO), and seven faces' affinities 0.3 and 0.4 eV off on average, and up to 0.9 and 1.2; the surface energy is untested."}, "notes": ["The cut breaks 19.1 K–S (3.24 to 3.65 Å) bonds per nm², for the two new faces together.", "The slab is bare and stoichiometric. A learned potential (PET-OMat) chose its cut and starting positions, from which r²SCAN+rVV10 relaxed it, with its middle held. A reconstruction may have been missed.", "The remaining notes are on the crystal's structure and ground state.", "The gap in r²SCAN+rVV10 is typically 20 to 30% too narrow, by our tests."], "structure": {"cell": {"a": 9.045, "b": 10.523, "c": 9.244}, "sites": [["K", "4c", 0.1406, 0.25, 0.0842], ["K", "8d", 0.0554, 0.5435, 0.299], ["As", "4c", 0.2198, 0.25, 0.5209], ["S", "4c", 0.0043, 0.25, 0.4142], ["S", "4c", 0.1896, 0.25, 0.7536], ["S", "8d", 0.161, 0.5793, 0.9617]], "relaxed_in": "r²SCAN+rVV10", "starting_structure": "a calculated one from the Materials Project", "slab": {"atoms": 64, "thickness_A": 21.0, "surface_cell": {"a": 9.04, "b": 9.24, "gamma": 90.0}}}, "values": {"surface_energy_J_per_m2": 0.32, "ionisation_energy_eV": 4.23, "electron_affinity_eV": 1.7, "ionisation_energy_hse06_eV": 4.66, "electron_affinity_hse06_eV": 1.35, "gap_at_face_eV": 2.53, "tensile_surface_stress_averaged_over_directions_N_per_m": 0.2, "outer_atoms_move_out_from_slab_middle_A": {"K": -0.18}}, "ground_state": {"method": "r²SCAN+rVV10", "program": "dft", "energy_above_hull_meV_per_atom": 0, "magnetic_order": "none"}, "notes_on_the_results": {"notes": ["The remaining notes are on the crystal's structure and ground state.", "The crystal's relaxation began in space group Pna2_1 with 32 atoms in the primitive cell, and ended within 0.03 Å of the higher symmetry of space group Pnma.", "An estimate puts this formula's other structure higher. It rests on a stored DFT result in the DFT code's r²SCAN, shifted by a fit to the scale of the DFT code's r²SCAN+rVV10. Only the shift depends on a structure that a learned potential relaxed."]}, "run_times": {"this_property": ["The learned potential PET-OMat, first guess at the structure, which DFT may not use (32 atoms): 11 s on 4 vCPUs (AMD EPYC).", "The learned potential PET-OMat, screening and relaxations of candidate slabs, 3 runs (at most 128 atoms): from 1.9 min (1 face) to 18 min (14 faces) on 16 vCPUs (AMD EPYC), summing to 22 min.", "r²SCAN+rVV10 relaxation in a fixed cell, 8 runs (4 k-points, cell with vacuum): from 43 s (32 atoms, 6 steps) to 93 s (96 atoms, 5 steps) on 16 vCPUs (Intel Xeon), summing to 8.5 min.", "r²SCAN+rVV10 single point, 15 runs: from 10 s (32 atoms, 3×3×3 k-mesh) to 85 s (96 atoms, 6 k-points, cell with vacuum) on 16 vCPUs (Intel Xeon), summing to 9.2 min.", "r²SCAN+rVV10 single point with band energies, 5 runs: from 14 s (32 atoms, 3×3×3 k-mesh, bands at 1 k-point) to 4.0 min (96 atoms, 6 k-points, bands at 12 k-points, cell with vacuum) on 16 vCPUs (Intel Xeon), summing to 12 min.", "r²SCAN+rVV10 single point with band energies (32 atoms, 8 k-points, bands at 1 k-point): 19 s on 4 vCPUs (Intel Xeon).", "HSE06 single point with band energies (32 atoms, 12 k-points, bands at 1 k-point): 23 s on 32 vCPUs (Intel Xeon).", "HSE06 single point, 4 runs (cell with vacuum): from 76 s (32 atoms, 4 k-points) to 3.4 min (64 atoms, 4 k-points) on 16 vCPUs (Intel Xeon), summing to 9.7 min.", "Together these used 16 vCPU-hours.", "These runs were for 4 cuts of its faces together."]}}